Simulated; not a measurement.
{"material": "amorphous Hf₀.₈Ta₀.₂O₁.₂₈N₀.₅₅ on 4H-SiC", "family": "amorphous insulators on GaN and silicon carbide", "design": {"channel": "4H-SiC", "host": "Hf", "guest": "Ta", "share": 0.2, "nitrogen": 0.3}, "what": "one cell of amorphous Hf₀.₈Ta₀.₂O₁.₂₈N₀.₅₅", "formula": "Hf28Ta7N19O45", "method": "Quenched from the melt with the learned potential PET-MAD, which also gave the vibrations, and relaxed with its cell in r²SCAN (our DFT code). The gap with vibrations is from one snapshot, so its difference from the gap at rest is noisy. A gap is at Γ. It passes over one filled level for every 20 anions, and up to as many empty ones that are spread over fewer than ten atoms. The optical permittivity is from r²SCAN in VASP.", "check_against_measurements": {"summary": "Barriers for holes were compared with 18 photoemission values from three groups, mostly of simple oxides on GaN. A change of insulator within one group's values was 0.63 eV off, against 1.03 eV for predicting no change, but among the metal oxides alone it was hardly better than predicting no change. Barriers for electrons failed the same check (1.6 eV off, no better than no change), and oxynitrides, the interface's own dipole and the other properties are unchecked.", "properties": {"barrier for holes": {"bar": "missed, with an error in a change of 0.63 eV, where 0.5 was allowed and predicting no change gives 1.03", "least_change_taken_as_resolved": "0.65 eV"}}, "failed": {"barrier for electrons": "an error in a change of 1.63 eV, against a bar of 0.50 and 1.60 for predicting no change"}}, "known_limit": "Against 12 measured cases on GaN and SiC, ten of this method's conduction edges were within about 0.8 eV, as often high as low. MgO's was about 3 eV too low, and that of an oxide of Al and Ti 1.5 eV too high. So a change in the barrier for electrons between insulators was no better than predicting none.", "caveats": ["By our own rule, a cell is partly crystallised if its cations' strongest Bragg peak is over half a perfect crystal's. Glassy ones have 0.15 to 0.4 of it, and some lie between.", "The hybrid's gaps of these glasses can miss those of real films by about 2 eV either way. Silica's is 9.9 eV against a measured 8.9 (Afanas'ev and Stesmans, 2000), and MgO's barriers on GaN are 2.3 eV for holes and 0.1 for electrons, against a measured 1.2 and 2.8 (Supardan and colleagues, 2019)."], "quench_ps": 14.1, "partly_crystallised": false, "density_g_cm3": 9.227, "optical_permittivity_zz": 5.106, "gap_ev": {"r2scan": 3.433, "hse06": 4.309, "dielectric_dependent_pbe0": 4.615, "dielectric_dependent_pbe0_with_vibrations": 4.527}, "cations": {"Hf": {"anions_around": 6.036, "median_bond_angstrom": 2.126}, "Ta": {"anions_around": 5.714, "median_bond_angstrom": 2.02}}, "largest_force_left_ev_angstrom": 0.014, "structure_from_learned_potential": {"lattice_angstrom": [[10.932, 0.0, 0.0], [0.0, 10.932, 0.0], [0.0, 0.0, 10.932]], "sites_fractional": [["O", 0.3221, 0.1106, 0.0874], ["Hf", 0.0304, 0.1081, 0.6044], ["Hf", 0.5324, 0.6069, 0.3736], ["O", 0.4657, 0.5971, 0.7124], ["N", 0.1092, 0.2778, 0.6112], ["O", 0.8874, 0.4304, 0.6477], ["O", 0.7619, 0.9642, 0.8129], ["Hf", 0.795, 0.4445, 0.4512], ["O", 0.2822, 0.1485, 0.7439], ["N", 0.2899, 0.7579, 0.7049], ["Hf", 0.0594, 0.9137, 0.3521], ["O", 0.4115, 0.2887, 0.9338], ["O", 0.7294, 0.6017, 0.9286], ["O", 0.7161, 0.9541, 0.2842], ["N", 0.9071, 0.159, 0.7414], ["Hf", 0.2621, 0.1843, 0.9186], ["O", 0.4138, 0.5387, 0.9601], ["N", 0.803, 0.6816, 0.7185], ["Hf", 0.1665, 0.6821, 0.56], ["O", 0.6655, 0.436, 0.3156], ["O", 0.2084, 0.2979, 0.3965], ["Hf", 0.0203, 0.5819, 0.2861], ["O", 0.1568, 0.5613, 0.4166], ["O", 0.6527, 0.2475, 0.024], ["Ta", 0.9575, 0.0161, 0.8478], ["O", 0.2191, 0.0532, 0.5492], ["O", 0.313, 0.9797, 0.8917], ["N", 0.0795, 0.0979, 0.9475], ["Hf", 0.8254, 0.7466, 0.5361], ["Ta", 0.6747, 0.092, 0.9494], ["Hf", 0.7506, 0.6152, 0.1135], ["Ta", 0.0624, 0.3991, 0.7277], ["N", 0.3998, 0.593, 0.2334], ["O", 0.8682, 0.2634, 0.4864], ["O", 0.2252, 0.0089, 0.3113], ["O", 0.5763, 0.8158, 0.788], ["O", 0.8717, 0.613, 0.4178], ["Hf", 0.2952, 0.5941, 0.8037], ["O", 0.6569, 0.8285, 0.57], ["O", 0.8903, 0.9024, 0.4511], ["N", 0.4357, 0.9467, 0.6156], ["Hf", 0.7414, 0.7864, 0.8659], ["Hf", 0.0437, 0.8262, 0.0839], ["O", 0.6447, 0.3299, 0.5299], ["O", 0.6583, 0.5741, 0.5215], ["Hf", 0.3598, 0.9325, 0.4245], ["Hf", 0.3748, 0.9338, 0.056], ["O", 0.229, 0.8074, 0.0884], ["Hf", 0.2912, 0.23, 0.5695], ["Ta", 0.3246, 0.6385, 0.0851], ["O", 0.0231, 0.983, 0.1713], ["Hf", 0.7967, 0.0722, 0.3893], ["O", 0.4012, 0.32, 0.2374], ["N", 0.9123, 0.4155, 0.2974], ["Hf", 0.0527, 0.4539, 0.0252], ["Ta", 0.9899, 0.1637, 0.0899], ["O", 0.9581, 0.4928, 0.8605], ["N", 0.6562, 0.4087, 0.7763], ["N", 0.1678, 0.5166, 0.1695], ["N", 0.1699, 0.5249, 0.6844], ["Hf", 0.019, 0.2715, 0.354], ["Hf", 0.2901, 0.463, 0.3132], ["O", 0.6675, 0.2004, 0.2939], ["Ta", 0.801, 0.524, 0.7839], ["N", 0.4393, 0.4539, 0.4454], ["Hf", 0.6096, 0.8664, 0.1804], ["O", 0.8843, 0.1748, 0.245], ["Hf", 0.531, 0.2942, 0.3711], ["Hf", 0.5514, 0.3967, 0.9441], ["O", 0.6507, 0.6923, 0.2532], ["Hf", 0.5309, 0.4489, 0.6225], ["Hf", 0.7661, 0.3205, 0.1804], ["Hf", 0.2612, 0.9572, 0.7154], ["N", 0.9167, 0.3213, 0.0523], ["N", 0.1188, 0.2386, 0.1856], ["N", 0.5655, 0.9871, 0.0286], ["O", 0.4078, 0.1555, 0.4233], ["Hf", 0.6196, 0.9822, 0.6718], ["O", 0.732, 0.7899, 0.0556], ["N", 0.0169, 0.7625, 0.2533], ["Hf", 0.7549, 0.2336, 0.6588], ["N", 0.0682, 0.9647, 0.7221], ["N", 0.4387, 0.7454, 0.4639], ["O", 0.0047, 0.7304, 0.585], ["O", 0.9322, 0.5889, 0.1012], ["Hf", 0.2805, 0.1738, 0.2533], ["O", 0.1852, 0.6108, 0.9489], ["O", 0.0021, 0.0901, 0.4197], ["O", 0.2011, 0.8311, 0.4501], ["O", 0.4527, 0.7625, 0.0602], ["O", 0.8362, 0.0717, 0.0092], ["O", 0.4014, 0.3355, 0.6659], ["O", 0.6253, 0.1449, 0.784], ["Ta", 0.4726, 0.7649, 0.6342], ["O", 0.1456, 0.3464, 0.8817], ["O", 0.6584, 0.459, 0.0898], ["N", 0.7081, 0.087, 0.5528], ["O", 0.9376, 0.846, 0.9297], ["O", 0.4443, 0.9234, 0.2548]]}, "structure_after_r2scan": {"lattice_angstrom": [[10.56, -0.064, -0.039], [-0.064, 11.123, 0.06], [-0.039, 0.06, 11.109]], "sites_fractional": [["O", 0.3242, 0.1054, 0.0853], ["Hf", 0.0178, 0.1121, 0.6025], ["Hf", 0.5328, 0.61, 0.3735], ["O", 0.465, 0.5984, 0.7102], ["N", 0.1122, 0.2746, 0.6169], ["O", 0.8842, 0.4293, 0.6511], ["O", 0.7594, 0.9685, 0.8166], ["Hf", 0.8036, 0.4431, 0.452], ["O", 0.2963, 0.1401, 0.7437], ["N", 0.2856, 0.7582, 0.704], ["Hf", 0.0517, 0.9116, 0.3525], ["O", 0.409, 0.292, 0.9362], ["O", 0.7259, 0.6026, 0.9257], ["O", 0.7178, 0.9592, 0.2795], ["N", 0.906, 0.1692, 0.749], ["Hf", 0.265, 0.1785, 0.9135], ["O", 0.4177, 0.5423, 0.9606], ["N", 0.8053, 0.6847, 0.7202], ["Hf", 0.174, 0.6773, 0.5533], ["O", 0.6681, 0.4358, 0.3182], ["O", 0.2127, 0.2919, 0.3979], ["Hf", 0.0195, 0.5838, 0.2816], ["O", 0.1613, 0.5607, 0.4102], ["O", 0.6523, 0.2479, 0.023], ["Ta", 0.9538, 0.0247, 0.849], ["O", 0.2085, 0.0526, 0.5542], ["O", 0.3077, 0.9721, 0.8903], ["N", 0.0802, 0.1002, 0.952], ["Hf", 0.8238, 0.7388, 0.5362], ["Ta", 0.6705, 0.0948, 0.9485], ["Hf", 0.7432, 0.6168, 0.1097], ["Ta", 0.0647, 0.3942, 0.7283], ["N", 0.4056, 0.5883, 0.2304], ["O", 0.8779, 0.2649, 0.4894], ["O", 0.2245, 0.0125, 0.3167], ["O", 0.5761, 0.8182, 0.7853], ["O", 0.8821, 0.6081, 0.4193], ["Hf", 0.292, 0.5993, 0.8033], ["O", 0.658, 0.8332, 0.5724], ["O", 0.8849, 0.896, 0.4509], ["N", 0.4324, 0.9438, 0.6105], ["Hf", 0.7467, 0.7882, 0.8652], ["Hf", 0.0351, 0.8348, 0.0862], ["O", 0.6481, 0.337, 0.5336], ["O", 0.6667, 0.5804, 0.52], ["Hf", 0.3608, 0.9296, 0.4222], ["Hf", 0.3686, 0.9308, 0.0528], ["O", 0.2227, 0.8026, 0.0854], ["Hf", 0.2932, 0.2211, 0.5701], ["Ta", 0.3254, 0.636, 0.0846], ["O", 0.0224, 0.9847, 0.1747], ["Hf", 0.7918, 0.0752, 0.3897], ["O", 0.4071, 0.3192, 0.2403], ["N", 0.9185, 0.4119, 0.299], ["Hf", 0.0553, 0.4544, 0.0222], ["Ta", 0.9909, 0.1662, 0.0923], ["O", 0.959, 0.4917, 0.861], ["N", 0.6542, 0.4088, 0.7763], ["N", 0.1701, 0.5188, 0.1662], ["N", 0.1723, 0.5232, 0.683], ["Hf", 0.022, 0.2676, 0.3529], ["Hf", 0.2907, 0.4579, 0.3092], ["O", 0.6666, 0.2033, 0.2973], ["Ta", 0.8008, 0.528, 0.7842], ["N", 0.4396, 0.4574, 0.4445], ["Hf", 0.6121, 0.8665, 0.1777], ["O", 0.8834, 0.1756, 0.2433], ["Hf", 0.5336, 0.2977, 0.3783], ["Hf", 0.5531, 0.3984, 0.9443], ["O", 0.6552, 0.6956, 0.2529], ["Hf", 0.527, 0.4538, 0.6206], ["Hf", 0.7656, 0.3233, 0.1823], ["Hf", 0.2554, 0.9546, 0.7142], ["N", 0.9179, 0.3199, 0.0529], ["N", 0.126, 0.2391, 0.1866], ["N", 0.5636, 0.9873, 0.0286], ["O", 0.4136, 0.1531, 0.4256], ["Hf", 0.62, 0.9848, 0.6718], ["O", 0.7321, 0.7886, 0.052], ["N", 0.0091, 0.7633, 0.2502], ["Hf", 0.7487, 0.2416, 0.668], ["N", 0.0574, 0.9713, 0.7226], ["N", 0.4348, 0.7399, 0.4673], ["O", 0.0096, 0.7271, 0.5822], ["O", 0.9262, 0.5803, 0.1027], ["Hf", 0.2894, 0.1694, 0.2498], ["O", 0.1828, 0.6064, 0.9484], ["O", 0.9957, 0.0867, 0.4184], ["O", 0.198, 0.8307, 0.4473], ["O", 0.4542, 0.764, 0.0637], ["O", 0.8345, 0.0718, 0.0115], ["O", 0.4028, 0.3335, 0.6612], ["O", 0.6193, 0.1453, 0.7821], ["Ta", 0.4738, 0.7661, 0.6341], ["O", 0.1474, 0.3424, 0.8816], ["O", 0.6557, 0.4579, 0.0923], ["N", 0.7149, 0.0922, 0.5579], ["O", 0.9359, 0.8503, 0.9267], ["O", 0.4442, 0.9184, 0.2556]]}, "run_times": ["r²SCAN and HSE06 on the channel's crystal in our DFT code (8 atoms): 8 s on 16 vCPUs (Intel Xeon).", "melt, quench and vibrations of the glass with PET-MAD, 6 runs (99 atoms): 2,297 to 2,352 s each on 4 vCPUs (AMD EPYC).", "r²SCAN relaxation of the glass in our DFT code, 6 runs (99 atoms): 277 to 513 s each on 16 vCPUs (Intel Xeon).", "levels of the glass in our DFT code, once with HSE06 and twice with dielectric-dependent PBE0, 6 runs (99 atoms): 551 to 1,464 s each on 16 vCPUs (Intel Xeon).", "melt and quench of the insulator on the channel with PET-MAD, 10 runs (277 atoms): 806 to 3,951 s each on 16 vCPUs (AMD EPYC, Intel Xeon).", "r²SCAN relaxation of the stack in our DFT code, 10 runs (373 atoms): 247 to 814 s each on 16 vCPUs (Intel Xeon)."]}